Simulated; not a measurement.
{"formula": "Na4Se3S", "space_group": "P3m1", "property": "refractive index and optical absorption", "method": {"name": "r²SCAN by independent particles, moved to HSE06's gap, without excitons, local fields, phonons or spin–orbit coupling", "program": "dft", "known_error": "In our tests on 54 crystals with direct gaps over 1.2 eV, it missed the refractive index measured below the gap by 3% on average, while Abbe numbers were about a quarter too high, and absorption near the edge was often only half the measured."}, "notes": ["Local fields, which are strong in a molecule or a molecular ion, would lower the index most along its bonds, and can halve the birefringence.", "The onsets share the error of HSE06's gap. In our tests on 150 semiconductors to which it gave 1 to 4 eV, HSE06 missed the measured gap by 0.3 eV on average, and was up to about 1 eV too narrow in ionic ones."], "caution": "Some of these results are doubtful; see the notes after them.", "values": {"refractive_index_at_long_wavelengths": 2.14, "electronic_permittivity": 4.57, "refractive_index_at_589_nm": 2.27, "refractive_index_at_589_nm_by_polarisation": {"across c": 1.95, "along c": 2.81}, "birefringence_at_long_wavelengths": 0.534, "birefringence_at_589_nm": 0.86, "abbe_number": null, "onset_of_direct_absorption_at_1_per_μm_eV": 1.61, "onset_above_band_gap_eV": 0.02, "onset_of_direct_absorption_at_10_per_μm_eV": 3.13, "direct_absorption_at_589_nm_per_μm": 3.5, "efficiency_of_an_ideal_solar_cell_0.5_μm_thick_by_direct_absorption_percent": 29.0}, "structure": {"cell": {"a": 4.608, "c": 10.628}, "sites": [["Na", "1a", 0, 0, 0], ["Na", "1a", 0, 0, 0.492], ["Na", "1b", "1/3", "2/3", 0.234], ["Na", "1c", "2/3", "1/3", 0.7467], ["Se", "1b", "1/3", "2/3", 0.6301], ["Se", "1b", "1/3", "2/3", 0.86], ["Se", "1c", "2/3", "1/3", 0.3519], ["S", "1c", "2/3", "1/3", 0.1348]], "relaxed_in": "r²SCAN", "starting_structure": "a calculated one from the Open Quantum Materials Database"}, "ground_state": {"method": "r²SCAN", "program": "dft", "energy_above_hull_meV_per_atom": 6, "magnetic_order": "none"}, "notes_on_the_results": {"notes": ["Every transition is moved up by 0.60 eV, which makes the least direct gap 1.59 eV, as in HSE06. That is also its band gap.", "The transition across r²SCAN's least direct gap, at Γ, is allowed: its Kane energy 2|p|²/m is 1.06 eV, as a mean over polarisations (1.6 across c and 0.00 along c). That is summed over the 2 transitions within about 0.03 eV of the lowest.", "Some polarisation reaches 1 per μm at 1.59 eV, and at 2.08 eV all of them do, a spread of 0.49 eV. By axis, it is first reached at 1.59 eV across c and 2.08 eV along c.", "Up to 9 eV, the mean ε₂, smoothed by 0.1 eV, has peaks of 4.7 at 3.7 eV, 5.4 at 6.4 eV and 8.7 at 7.5 eV.", "Light of 589 nm lies above the direct gap, so the index there is the real part of a complex one, which we haven't tested and which can change fast with the wavelength. The mean index rises by 0.0537 from 656 to 486 nm, for an Abbe number of 23.7, which doesn't count, since the crystal absorbs at or near those wavelengths.", "Sunlight (AM1.5G) offers 26.0 mA/cm² above the band gap of 1.59 eV, of which a film 500 nm thick on a mirror, with no reflection at its front, absorbs 24.5. With only the radiative loss of a perfect absorber with that gap, a film's efficiency would be 29.0%.", "Spin–orbit coupling, which is left out, narrows the least direct gap by 0.13 eV, and may move the onsets by as much.", "The remaining notes are on the crystal's structure and ground state.", "At its size, the gap in r²SCAN is typically 20 to 40% too narrow, by our tests, and can be under half the real one."]}, "run_times": {"this_property": ["HSE06 single point (8 atoms, 72 k-points): 8 s on 16 vCPUs (AMD EPYC).", "r²SCAN single point with independent-particle optics (8 atoms, 243 k-points, 82 bands, k·p interpolation between the k-points): 94 s on 4 vCPUs (Intel Xeon).", "r²SCAN single point with independent-particle optics (8 atoms, 243 k-points, 1 k-point for the optics, 13 empty bands): 31 s on 4 vCPUs (Intel Xeon).", "Together these used 10 vCPU-minutes."]}}